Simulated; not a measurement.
{"formula": "PbS", "space_group": "Fm-3m", "property": "a dopant's or impurity's charge states, levels and formation energy", "of": {"defect": "Bi on Pb's site"}, "series": ["Guests on Pb's site in PbS (Fm-3m)", "Bi on Pb's site in different crystals"], "results": {"r²SCAN+rVV10": {"method": {"name": "r²SCAN+rVV10 supercell at one k-point, searched from several starting structures in PBEsol, corrected for its size, and set against HSE06's band edges, with the energies of the states that are stable or nearly so from a larger supercell of 128 atoms at four k-points", "program": "VASP 6.6.1 for the supercells and the alignment of the band edges, and our DFT code for the host's permittivities, gap in HSE06 and competing phases, with our own scripts for the search, the relaxations and the size correction", "known_error": "As it's run here, 16 levels of single donors were 0.12 eV from measured ones on average, or 39% of their mean depth. It gave no value for 4 more, which may be the harder ones. For impurities of all sorts it missed our pass mark in Ge, since it lacked over a fifth of the levels and it often mistook the change from one guest to another: 29 levels were 24% of the gap off on average, and mostly too high. The tests of the method as it's run here weren't blind: the calculation, and our rules for which values count, were refined after results on those cases had been seen, though nothing was fitted to them. With earlier builds and no larger supercell, a blind test missed our pass mark on 20 donors, whose depths were 0.15 eV from measured ones on average (75% of the mean depth). Formation energies were checked only for 8 interstitial 3d metals in Si, and were 0.43 eV (16%) from measured ones on average, and mostly too low.", "formation_energies": "They are VASP's, all raised by 0.01 eV, which is our DFT code's difference from it on single points at a charge of +1, each with its own elements. That is because VASP's PAW files here are lighter."}, "values": {"host_band_gap_in_HSE06_eV": 0.8, "stable_charges": [1, 0], "further_charges_may_be_stable": true, "transition_levels": [{"charges": "+1/0", "rests_on": "a hydrogen-like model with r²SCAN's band mass", "above_valence_band_eV": 0.8, "below_conduction_band_eV": 0.0, "kind": "shallow donor"}], "formation_energy_with_fermi_level_at_valence_band_top_eV": {"+1": -0.38, "0": 0.42}, "formation_energy_with_fermi_level_in_mid_gap_eV": 0.02, "growth_for_these_energies": {"favours_the_defect": "most", "chemical_potentials_from_elements_at_0_K_eV": {"Bi": 0.0, "Pb": -0.58}, "in_equilibrium_with": ["elemental Bi", "solid PbBi₂S₄ from the Materials Project"]}}, "bader_charges": {"method": "Bader's partition of r²SCAN+rVV10's density in our DFT code, on VASP's structures and spins, in units of e. They are usually much smaller than formal charges.", "by_the_cell's_charge": {"+1": {"guest": 1.36, "atom_that_it_replaces": 1.06, "nearest_neighbours": [{"element": "S", "count": 6, "mean_charge": -1.04, "in_the_perfect_crystal": -1.06}]}}}, "second_code": {"method": "Our DFT code repeated the stable states in r²SCAN+rVV10 as single points on VASP's structures and spins, with its own PAW files and its own energies of the elements. It then searched each for a lower electronic state, with the spin free and the atoms held. The structures, the band edges, any change in a larger supercell and any hydrogen-like estimate are taken from the first calculation, so those aren't checked.", "formation_energy_from_the_elements_in_mid_gap": {"VASP_eV": 0.59, "dft_eV": 0.6, "difference_as_percent": 1.7}, "search_by_charge": {"+1": "It found no state more than 0.05 eV lower."}}}, "HSE06": {"method": {"name": "HSE06 supercell at one k-point, with the atoms relaxed from where r²SCAN+rVV10 left them after a search in PBEsol, and corrected for its size, with r²SCAN+rVV10's changes of energy in a larger supercell of 128 atoms at four k-points", "program": "Our DFT code, after the semilocal runs in VASP 6.6.1, with our own scripts for the search, the relaxations and the size correction", "known_error": "As it's run here, 19 levels of single donors were 0.10 eV from measured ones on average, or 32% of their mean depth. It gave no value for 1 more, which may be the harder ones. For impurities of all sorts it missed our pass mark in Ge, since it lacked over a fifth of the levels and it often mistook the change from one guest to another: 30 levels were 24% of the gap off on average, and mostly too high. The tests of the method as it's run here weren't blind: the calculation, and our rules for which values count, were refined after results on those cases had been seen, though nothing was fitted to them. With an earlier build of VASP, no larger supercell and the atoms held, a blind test missed our pass mark on 20 donors, whose depths were 0.13 eV from measured ones on average (59% of the mean depth)."}, "values": {"host_band_gap_eV": 0.8, "stable_charges": [1, 0], "further_charges_may_be_stable": true, "transition_levels": [{"charges": "+1/0", "rests_on": "a hydrogen-like model with r²SCAN's band mass", "above_valence_band_eV": 0.8, "below_conduction_band_eV": 0.0, "kind": "shallow donor"}]}}, "DD-RSH-CAM": {"method": {"name": "DD-RSH-CAM supercell at one k-point, with the atoms relaxed from where r²SCAN+rVV10 left them after a search in PBEsol, and corrected for its size, with r²SCAN+rVV10's changes of energy in a larger supercell of 128 atoms at four k-points", "program": "Our DFT code, after the semilocal runs in VASP 6.6.1, with our own scripts for the search, the relaxations and the size correction", "known_error": "As it's run here, 20 levels of single donors were 0.15 eV from measured ones on average, or 50% of their mean depth, and mostly too deep. For impurities of all sorts it missed our pass mark in Ge, since it lacked over a fifth of the levels and it often mistook the change from one guest to another: 30 levels were 23% of the gap off on average, and mostly too high. The tests of the method as it's run here weren't blind: the calculation, and our rules for which values count, were refined after results on those cases had been seen, though nothing was fitted to them. With an earlier build of VASP, no larger supercell and the atoms held, a blind test missed our pass mark on 17 donors, whose depths were 0.19 eV from measured ones on average (79% of the mean depth)."}, "values": {"host_band_gap_eV": 0.59, "stable_charges": [1, 0], "further_charges_may_be_stable": true, "transition_levels": [{"charges": "+1/0", "rests_on": "a hydrogen-like model with r²SCAN's band mass", "above_valence_band_eV": 0.59, "below_conduction_band_eV": 0.0, "kind": "shallow donor"}]}}}, "agreement": "The functionals r²SCAN+rVV10, HSE06 and DD-RSH-CAM agree that this defect can turn positive (a donor level), and that it is stable at a charge of +1 and 0. A level counts here however deep it is, and needn't dope the crystal. Further charges may be stable in each. The one level that can be compared is (+1/0): r²SCAN+rVV10, HSE06 and DD-RSH-CAM make it shallow by the same hydrogen-like model, and differ by under 1% of the gap. These results aren't independent: the hybrids start from r²SCAN+rVV10's structures and spins, or from each other's, and try no other charge, and r²SCAN+rVV10 takes HSE06's band edges.", "formation_energy_from_the_elements_in_mid_gap": {"about": "The guest comes from its element at 0 K, and any atom that it replaces returns to its own, so no compound limits their chemical potentials. The Fermi level is in the middle of HSE06's gap, and each method has its own lowest charge there. The elements have r²SCAN's structures and magnetic orders in each method, but for weak moments and moves worth under 0.05 eV, and any change that r²SCAN found in a larger supercell is added in each. Unless it's noted otherwise, the r²SCAN and rev-vdW-DF2 values are VASP's, shifted by our DFT code's difference from it on single points in r²SCAN. The HSE06 value comes from the same code and supercells as its levels, with no dispersion forces. The rev-vdW-DF2 value comes from single points in VASP on r²SCAN's structures and spins, at each charge within 0.5 eV of the lowest in r²SCAN. HSE06's and rev-vdW-DF2's formation energies haven't been checked against measurements.", "r²SCAN+rVV10": {"program": "VASP, shifted towards our DFT code", "charge": 1, "energy_eV": 0.6}, "HSE06": {"program": "our DFT code", "charge": 1, "energy_eV": 0.56, "by_charge_with_fermi_level_at_valence_band_top_eV": {"+1": 0.15}}, "rev-vdW-DF2": {"program": "VASP, shifted towards our DFT code", "charge": 1, "energy_eV": 0.49}, "agreement": {"on_the_sign": "they agree", "spread_eV": 0.11, "spread_as_percent_of_the_mean_size": 20}}, "explaining_quantities": {"about": "These are for the first supercell, and the charges that came out stable, except those whose energy is only an estimate. Each functional relaxes from the last one's structure, and stops once it's predicted to gain under 8 meV more (16 in r²SCAN, after its first step), so distances may be a few hundredths of an Å off its own minimum, or still the last one's. One k-point can split bonds that should be equal, by as much as 6% for a soft centre in a narrow gap, and so a splitting of that size doesn't show a real distortion. A guest's move off its site may be false too. Orbitals are Kohn–Sham ones at the supercell's one k-point, which misses the band edges, and count from that functional's own valence-band top with no correction for the cell's charge, so they aren't transition levels. The nearest atoms needn't all be bonded.", "host_band_edges_on_r²SCAN+rVV10's_structure_with_the_mean_potentials_aligned": {"r²SCAN+rVV10": {"valence_band_top_eV": 0.0, "conduction_band_bottom_eV": 0.6}, "HSE06": {"valence_band_top_eV": -0.15, "conduction_band_bottom_eV": 0.66}}, "host_static_permittivity_in_r²SCAN_principal_values": [217.1, 217.1, 217.1], "r²SCAN+rVV10": {"moments_and_shares": "within VASP's atomic spheres", "nearest_atoms_of_the_replaced_atom_Å": {"S": [2.97, 2.97, 2.97, 2.97, 2.97, 2.97]}, "by_charge": {"+1": {"no_atom_moved_in_this_functional": true, "nearest_atoms_Å": {"S": [2.83, 2.84, 2.85, 2.86, 2.87, 2.89]}, "guest_off_its_site_Å": 0.01, "largest_move_of_a_host_atom_Å": 0.14, "the_cell's_moment_μB": 0, "highest_filled_orbital": {"eV": -0.4, "percent_on_the_guest": 1}, "lowest_empty_orbital": {"eV": 0.83, "percent_on_the_guest": 13}}}}, "HSE06": {"moments_and_shares": "Hirshfeld's and Voronoi's, in our DFT code", "nearest_atoms_of_the_replaced_atom_Å": {"S": [2.97, 2.97, 2.97, 2.97, 2.97, 2.97]}, "by_charge": {"+1": {"nearest_atoms_Å": {"S": [2.82, 2.82, 2.84, 2.86, 2.86, 2.88]}, "guest_off_its_site_Å": 0.01, "largest_move_of_a_host_atom_Å": 0.15, "the_cell's_moment_μB": 0, "highest_filled_orbital": {"eV": -0.45, "percent_on_the_guest": 1}, "lowest_empty_orbital": {"eV": 1.08, "percent_on_the_guest": 6}}}}, "DD-RSH-CAM": {"moments_and_shares": "Hirshfeld's and Voronoi's, in our DFT code", "nearest_atoms_of_the_replaced_atom_Å": {"S": [2.97, 2.97, 2.97, 2.97, 2.97, 2.97]}, "by_charge": {"+1": {"nearest_atoms_Å": {"S": [2.81, 2.81, 2.82, 2.85, 2.85, 2.86]}, "guest_off_its_site_Å": 0.01, "largest_move_of_a_host_atom_Å": 0.16, "the_cell's_moment_μB": 0, "highest_filled_orbital": {"eV": -0.47, "percent_on_the_guest": 1}, "lowest_empty_orbital": {"eV": 0.9, "percent_on_the_guest": 5}}}}}, "structure": {"host": {"relaxed_in": "r²SCAN+rVV10", "relaxed_by": "our DFT code", "cell": {"a": 5.942}, "sites": [["Pb", "4a", 0, 0, 0], ["S", "4b", 0.5, 0.5, 0.5]], "starting_structure": "a measured one from the Crystallography Open Database"}, "defect_in_r²SCAN+rVV10": {"supercell_vectors_Å": [[8.913, 0.0, -8.913], [0.0, 8.913, -8.913], [8.913, 8.913, 0.0]], "the_16_nearest_atoms_from_the_guest_by_charge_Å": {"+1": [["S", 0.0, 2.83, -0.01], ["S", -0.01, -0.01, 2.84], ["S", 2.85, 0.0, -0.01], ["S", -0.01, -2.86, -0.02], ["S", -2.87, 0.0, -0.02], ["S", -0.01, 0.0, -2.89], ["Pb", 0.0, -2.98, 2.97], ["Pb", 0.0, 2.98, 2.97], ["Pb", 2.98, -2.98, 0.0], ["Pb", -2.98, -2.98, -0.01], ["Pb", 2.99, 0.0, 2.98], ["Pb", 0.0, -2.98, -2.98], ["Pb", -2.99, 0.0, 2.98], ["Pb", 2.98, 2.99, -0.01], ["Pb", -2.99, 2.98, -0.01], ["Pb", 0.0, 2.98, -2.99]]}}}, "notes": {"on all the methods": ["Charges from +3 to −1 were calculated, in a supercell of 54 atoms whose images lie 12.6 Å apart. There, at one mean-value k-point, away from Γ, VASP relaxed 28 defect structures with PBEsol, and then, with r²SCAN+rVV10, the best at each charge that the defect held. A relaxation stops, often at its first step in the second functional, once it is predicted to gain under 4 meV more in the first or 8 meV in the second (16 after its first step), and that gain is counted. One that runs out of steps may have up to 50 meV left. The size correction (after Kumagai and Oba) uses a static permittivity of over 200. Of the structures in PBEsol, 12 began from random distortions, at a charge of +1. Where PBEsol left other forms near the best there, the lowest few were relaxed in r²SCAN+rVV10 too. That stage found no clearly lower state that is counted. Since the first supercell's size can decide between close structures, one more of them, at a charge of +1, was relaxed in r²SCAN+rVV10 in a larger one too. No clearly lower state came of that. Its best at +3 was so far from stable in PBEsol that it was taken no further.", "Spin–orbit coupling is left out, and could move a level in the 6p shell of Bi by half an eV or more, though hardly one in its 6s shell. At a charge of −1 the extra electrons spread widely from each of the search's usual starting structures that settled in PBEsol, whose conduction band lies too low. So three distorted starting structures were relaxed again at a k-point where that band lies 1.00 eV higher. None gave a settled structure with those electrons localised in the gap. A DX centre isn't ruled out.", "Only the nearest neighbours are listed, so longer bonds may be left out.", "Every value leaves out spin–orbit coupling, which in r²SCAN+rVV10 narrows the host's gap by 0.48 eV (82%).", "The host was relaxed with its symmetry kept. On a coarser k-mesh that both codes took, VASP's gap with the supercell's PAW files differs from our DFT code's in HSE06 by +0.011 eV (+1.4%), and in DD-RSH-CAM by +0.051 eV (+8.7%). The conduction-band bottom is set by our DFT code's gap, so depths below it from VASP's cells would change by as much against VASP's own.", "DD-RSH-CAM's share of exact exchange comes from the electronic permittivity in r²SCAN, and wasn't made self-consistent. Fitted to the screening in the random-phase approximation on r²SCAN's bands, its inverse range is 1.22 Å⁻¹.", "Spin–orbit coupling closes the host's gap in r²SCAN, or nearly does, and may invert its bands, so that gap's change may understate how far the edges move.", "The search can still miss a lower structure. In 91 settled defects of a random sample, twelve further random starting structures at each charge that they held lowered the least energy at some Fermi level by over 0.1 eV in 11, in r²SCAN's first supercell. The median of those falls was 0.4 eV (17% of the gap), and the largest 1.9 eV. Counting unstable charges too, 27 of 424 states fell by over 0.1 eV. This record's values include no such further random structures.", "To scale any error here, 0.1 eV is 12% of this crystal's gap in HSE06. The tests and other runs of ours that the methods' notes cite mostly used earlier builds of the programs."], "on r²SCAN+rVV10": ["Aligned by the mean electrostatic potential, HSE06's valence-band top lies 0.15 eV below r²SCAN+rVV10's, and its conduction-band bottom 0.06 eV above r²SCAN+rVV10's, whose gap is 0.60 eV with the supercell's settings. Unless it is said below, a deep level stays put while those edges move, so its depth changes by that edge's shift.", "With r²SCAN+rVV10, VASP also relaxed the states that are stable or nearly so in a larger supercell, of 128 atoms whose images lie 16.8 Å apart, and corrected them likewise. That changed their energies by −0.02 eV at +1. In that cell they and the perfect crystal were last relaxed with four k-points in place of one, which by itself changed their energies by up to 0.01 eV. The results include those changes, while the structures are the first cell's. Any other charge takes the change of the nearest one that was repeated. Counting from the valence-band top, the first cell alone gave (+1/0) shallow, under 0.01 eV from the conduction-band bottom by a hydrogen-like model.", "The level (+1/0) is shallow: no deeper state of its electron was found by a search that began in PBEsol, and a hydrogen-like model with a calculated band mass of 0.19 free-electron masses binds it by under 0.01 eV.", "At a charge of +1, it has 6 S at 2.83 to 2.89 Å, where Pb had 6 S at 2.97 Å.", "With the Fermi level less than 0.38 eV above the valence-band top its energy is below zero, so it would form until it had pushed the Fermi level back.", "The chemical potentials rest on energies at 0 K in r²SCAN+rVV10, by our DFT code, of the elements, the host and any competing phases, each relaxed within its symmetry and searched for lower magnetic states in small cells. Those phases were picked from lists of known and predicted crystals by earlier calculations and learned potentials' estimates, so one may have been missed. Unmeasured cells that seem to be only the host with a little of the guest weren't counted."], "on HSE06": ["Our DFT code then relaxed the perfect cell and two of the defect's structures in HSE06, on the same lattice but without dispersion forces. The perfect cell's atoms hardly moved. The valence-band top is the perfect cell's highest level, moved by HSE06's step from its k-point to the true top, and the gap of 0.8 eV is HSE06's by our DFT code.", "At each structure's end our DFT code searched for a lower electronic state, with the net spin free. The atoms were held in that search, so it can miss a state that is lower only once they have moved. For the states that count it found none more than 0.03 eV lower.", "With r²SCAN+rVV10, VASP also relaxed the states that are stable or nearly so in a larger supercell, of 128 atoms whose images lie 16.8 Å apart, and corrected them likewise. That changed their energies by −0.02 eV at +1. In that cell they and the perfect crystal were last relaxed with four k-points in place of one, which by itself changed their energies by up to 0.01 eV. HSE06 wasn't run in that cell, and its energies at those charges are given the same changes. Any other charge takes the change of the nearest one that was repeated.", "As the Fermi level rises through the gap, the defect's charge goes from +1 to 0. (+1/0) is shallow: no deeper state of its electron was found, and a hydrogen-like model with a calculated band mass of 0.19 free-electron masses binds it by under 0.01 eV. No negative state was found to be stable in the gap.", "Counting from the valence-band top, the study from r²SCAN+rVV10's energies, in the same gap, has (+1/0) shallow, under 0.01 eV from the conduction-band bottom by a hydrogen-like model.", "At a charge of +1, it has 6 S at 2.82 to 2.88 Å, where Pb had 6 S at 2.97 Å.", "In HSE06 some of the charge is in a band at a charge of 0, so that state is left out.", "The defect's own relaxation in HSE06 gained 0.00 eV at +1.", "These further numbers aren't settled. A state at a charge of 0 isn't counted, since some of the charge is in a band. If it is counted, then by HSE06's own states, at +1 and 0, (+1/0) lies 0.14 eV inside the conduction band. The energy of so spread an electron depends on the cell. At its one k-point, the perfect crystal's lowest empty level lies 0.35 eV above the conduction-band bottom, and the electron gains up to 0.09 eV by exchange with itself.", "A shallow level's depth isn't the hybrid's own, since the model takes the mass and permittivity that the study in r²SCAN used."], "on DD-RSH-CAM": ["Our DFT code then relaxed the perfect cell and two of the defect's structures in DD-RSH-CAM, on the same lattice but without dispersion forces. The perfect cell's atoms hardly moved. The valence-band top is the perfect cell's highest level, moved by DD-RSH-CAM's step from its k-point to the true top, and the gap of 0.6 eV is DD-RSH-CAM's by our DFT code. DD-RSH-CAM's share of exact exchange falls from 100% at short range to 7% at long range, which is the inverse of the crystal's electronic permittivity, and is half way between at 0.4 Å.", "At each structure's end our DFT code searched for a lower electronic state, with the net spin free. The atoms were held in that search, so it can miss a state that is lower only once they have moved. For the states that count it found none more than 0.03 eV lower.", "With r²SCAN+rVV10, VASP also relaxed the states that are stable or nearly so in a larger supercell, of 128 atoms whose images lie 16.8 Å apart, and corrected them likewise. That changed their energies by −0.02 eV at +1. In that cell they and the perfect crystal were last relaxed with four k-points in place of one, which by itself changed their energies by up to 0.01 eV. DD-RSH-CAM wasn't run in that cell, and its energies at those charges are given the same changes. Any other charge takes the change of the nearest one that was repeated.", "As the Fermi level rises through the gap, the defect's charge goes from +1 to 0. (+1/0) is shallow: no deeper state of its electron was found, and a hydrogen-like model with a calculated band mass of 0.19 free-electron masses binds it by under 0.01 eV. No negative state was found to be stable in the gap.", "Counting from the valence-band top, the study from r²SCAN+rVV10's energies, in HSE06's gap of 0.8 eV, has (+1/0) shallow, under 0.01 eV from the conduction-band bottom by a hydrogen-like model.", "At a charge of +1, it has 6 S at 2.81 to 2.86 Å, where Pb had 6 S at 2.97 Å.", "In DD-RSH-CAM some of the charge is in a band at a charge of 0, so that state is left out.", "The defect's own relaxation in DD-RSH-CAM gained 0.00 eV at +1.", "These further numbers aren't settled. A state at a charge of 0 isn't counted, since some of the charge is in a band. If it is counted, then by DD-RSH-CAM's own states, at +1 and 0, (+1/0) lies 0.14 eV inside the conduction band. The energy of so spread an electron depends on the cell. At its one k-point, the perfect crystal's lowest empty level lies 0.37 eV above the conduction-band bottom, and the electron gains up to 0.12 eV by exchange with itself.", "A shallow level's depth isn't the hybrid's own, since the model takes the mass and permittivity that the study in r²SCAN used."]}, "run_times": ["HSE06 single point, with a search for lower states, in our DFT code (54 atoms): 236 s on 8 vCPUs (AMD EPYC).", "HSE06 relaxation, with a search for lower states, in our DFT code, 3 runs (54 atoms): 85 to 1,375 s each on 8 vCPUs (AMD EPYC, Intel Xeon).", "HSE06 band edges of the host in our DFT code (2 atoms): 5 s on 16 vCPUs (AMD EPYC).", "DD-RSH-CAM single point, with a search for lower states, in our DFT code (54 atoms): 211 s on 8 vCPUs (AMD EPYC).", "DD-RSH-CAM relaxation, with a search for lower states, in our DFT code, 3 runs (54 atoms): 161 to 1,457 s each on 8 vCPUs (AMD EPYC, Intel Xeon).", "DD-RSH-CAM band edges of the host in our DFT code (2 atoms): 6 s on 16 vCPUs (AMD EPYC).", "HSE06 single point of a reference in our DFT code, 2 runs (1 to 2 atoms): 15 to 16 s each on 8 vCPUs (AMD EPYC).", "r²SCAN+rVV10 single point, with a search for lower states, in our DFT code, 2 runs (54 atoms): 29 to 46 s each on 8 vCPUs (AMD EPYC).", "r²SCAN+rVV10 single point of a reference in our DFT code, 2 runs (1 to 2 atoms): 2 to 6 s each on 8 vCPUs (AMD EPYC, Intel Xeon)."]}